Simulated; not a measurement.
{"formula": "YInS2", "space_group": "R3m", "property": "dielectric response", "method": {"name": "r²SCAN perturbation theory for the field, and r²SCAN+rVV10 finite displacements for the vibrations, at 0 K", "program": "dft", "known_error": "In our tests against measurements, in r²SCAN, electronic permittivities of main-group and closed-shell compounds were typically 4% too high (65 crystals), and static ones from 20 to 40 were 16% off (20, mostly measured at room temperature)."}, "notes": ["In our tests on crystals that have gaps under 1.5 eV and no Pb or Bi, the electronic permittivity was up to 40% off.", "The indices and the reflectance, at normal incidence, hold well below the gap and above the vibrations, and the polarisability is by Clausius and Mossotti's relation. A single permittivity is a mean over directions, and the single index and the reflectance follow from the mean electronic permittivity. The principal indices are listed lowest first, and the birefringence is their spread.", "Tensors have x along a and y in the plane of a and b, and a Born tensor is that of the atom at its site's listed position, with a row for each direction of the field. An element's sites are numbered in the structure's order.", "The listed frequencies are harmonic, at Γ and transverse, with each degenerate set given once. Stability away from Γ wasn't calculated.", "The static permittivity is for a cell that keeps its shape, so it leaves out any part from a piezoelectric strain."], "caution": "The crystal's structure or ground state is in some doubt; see the notes after the results.", "structure": {"cell": {"a": 3.946, "c": 22.658}, "sites": [["Y", "3a", 0, 0, 0], ["In", "3a", 0, 0, 0.1708], ["S", "3a", 0, 0, 0.3986], ["S", "3a", 0, 0, 0.5976]], "relaxed_in": "r²SCAN+rVV10", "starting_structure": "a calculated one from the Alexandria database"}, "values": {"static_permittivity": 39.8, "electronic_permittivity": 7.98, "ionic_permittivity": 31.9, "refractive_index": 2.82, "principal_refractive_indices": [2.764, 2.764, 2.942], "birefringence": 0.177, "reflectance_below_the_gap": 0.228, "electronic_polarisability_Å3_per_formula_unit": 17.0, "static_permittivity_tensor": [[28.7, 0, 0], [0, 28.7, 0], [0, 0, 62.1]], "electronic_permittivity_tensor": [[7.64, 0, 0], [0, 7.64, 0], [0, 0, 8.65]], "born_charges_e": [{"site": "Y", "mean": 3.94, "tensor": [[4.12, 0, 0], [0, 4.12, 0], [0, 0, 3.57]]}, {"site": "In", "mean": 2.4, "tensor": [[1.87, 0, 0], [0, 1.87, 0], [0, 0, 3.46]]}, {"site": "S1", "mean": -3.15, "tensor": [[-2.94, 0, 0], [0, -2.94, 0], [0, 0, -3.57]]}, {"site": "S2", "mean": -3.19, "tensor": [[-3.05, 0, 0], [0, -3.05, 0], [0, 0, -3.47]]}], "infrared_active_frequencies_cm-1": [40, 69, 192, 214, 233, 273], "permittivity_that_each_adds": [7.78, 16.2, 5.29, 0.97, 1.58, 0.02], "other_optical_frequencies_cm-1": [], "highest_polar_longitudinal_frequency_cm-1": 312}, "ground_state": {"method": "r²SCAN+rVV10", "program": "dft", "energy_above_hull_meV_per_atom": 84, "magnetic_order": "none"}, "notes_on_the_results": {"notes": ["Of the 31.9 that the ions add to the mean permittivity, 16.2 comes from the vibration at 69 cm⁻¹ (kinetic energy 52% In and 41% S), 7.78 from that at 40 cm⁻¹ (57% In, 27% Y and 16% S) and 5.29 from that at 192 cm⁻¹ (69% S and 31% Y). The polar vibrations' mean frequency, weighted by what each adds and taken over inverse squares, is 62 cm⁻¹.", "The lowest optical vibration's kinetic energy is 57% In, 27% Y and 16% S, and the highest one's 98% S.", "The remaining notes are on the crystal's structure and ground state.", "Another structure of this formula, one built by analogy with a form of TlYS₂, in space group R-3m, lies 19 meV per atom below the crystal.", "At its size, the gap in r²SCAN+rVV10 is typically 20 to 40% too narrow, by our tests, and can be under half the real one."]}, "run_times": {"this_property": ["r²SCAN+rVV10 finite-difference Γ-point phonons with their ground state (4 atoms, 196 k-points): 21 s on 16 vCPUs (Intel Xeon).", "r²SCAN DFPT permittivity and Born charges with their ground state (4 atoms, 196 k-points, further k-points of its own for the field's response): 68 s on 4 vCPUs (Intel Xeon).", "Together these used 10 vCPU-minutes."]}}